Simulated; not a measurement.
{"formula": "LiCaMgSiN3", "space_group": "C2/m", "property": "electric field gradients and quadrupole couplings", "method": {"name": "r²SCAN", "program": "dft", "known_error": "In our tests on 74 crystals, 83 quadrupole couplings of various elements lay typically 10% from the measured ones, and within 25% four times in five, though small ones can be far off."}, "notes": ["The gradients are for atoms at rest. Vzz is the tensor's principal value of largest size. A coupling is the size of eQVzz/h, for the isotope's tabulated quadrupole moment Q (Stone, IAEA, INDC(NDS)-0833, 2021). A site's number counts its element's sites in the structure's order.", "The remaining notes are on the crystal's structure and ground state.", "The gap in r²SCAN is typically 20 to 30% too narrow, by our tests."], "caution": "Some of these results are doubtful; see the notes after them.", "values": {"sites": {"Li": {"Vzz_1e21_V_per_m2": -0.29, "asymmetry": 0.88, "isotope": "7Li", "quadrupole_coupling_size_MHz": 0.283, "highest_NQR_line_MHz": 0.159}, "Ca": {"Vzz_1e21_V_per_m2": -2.81, "asymmetry": 0.28, "isotope": "43Ca", "quadrupole_coupling_size_MHz": 2.77, "highest_NQR_line_MHz": 0.59}, "Mg": {"Vzz_1e21_V_per_m2": -1.64, "asymmetry": 0.1, "isotope": "25Mg", "quadrupole_coupling_size_MHz": 7.9, "highest_NQR_line_MHz": 2.37}, "Si": {"Vzz_1e21_V_per_m2": 3.07, "asymmetry": 0.51}, "N1": {"Vzz_1e21_V_per_m2": 1.45, "asymmetry": 0.8, "Vzz_axis": "at 43° to its shortest bond (to Si)", "isotope": "14N", "quadrupole_coupling_size_MHz": 0.717, "highest_NQR_line_MHz": 0.682}, "N2": {"Vzz_1e21_V_per_m2": 0.71, "asymmetry": 0.72, "Vzz_axis": "at 42° to its shortest bond (to Si)", "isotope": "14N", "quadrupole_coupling_size_MHz": 0.352, "highest_NQR_line_MHz": 0.328}}}, "structure": {"cell": {"a": 5.55, "b": 9.82, "c": 5.984, "beta": 97.03}, "sites": [["Li", "4i", 0.1804, 0, 0.41], ["Ca", "4g", 0, 0.1804, 0], ["Mg", "4h", 0, 0.2648, 0.5], ["Si", "4i", 0.37, 0, 0.8216], ["N", "4i", 0.3081, 0, 0.1102], ["N", "8j", 0.2464, 0.3549, 0.3103]], "relaxed_in": "r²SCAN", "starting_structure": "a calculated one from the Materials Project"}, "ground_state": {"method": "r²SCAN", "program": "dft", "energy_above_hull_meV_per_atom": 3, "magnetic_order": "none"}, "notes_on_the_results": {"notes": ["By Löwdin's projections, N1's p orbital along the axis of Vzz holds 1.45 electrons, and the two across it 1.56 each on average; N2's p orbital along the axis of Vzz holds 1.56 electrons, and the two across it 1.61 each on average. These counts move charge from anions to cations, so they compare only between sites with like neighbours, and to about 0.03 electron. In our tests an imbalance of under 0.2 electron followed the gradient poorly.", "Where the asymmetry is near 1, Vzz's sign and axis say little."]}, "run_times": {"this_property": ["r²SCAN single point with electric field gradients (14 atoms, 240 k-points): 12 s on 4 vCPUs (AMD EPYC).", "r²SCAN single point (14 atoms, 240 k-points): 17 s on 4 vCPUs (AMD EPYC).", "Together these used 1.9 vCPU-minutes."]}}